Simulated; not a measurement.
{"material": "amorphous SiO₂/largely crystalline HfO₂ with an oxide layer of 50% Li and 50% U", "family": "dipole layers between amorphous silica and largely crystalline hafnia", "design": {"dopant": "Li", "codopant": "U", "share": 50}, "added_cations_1e14_per_cm2": {"Li": 3.63, "U": 3.63}, "method": "Learned potentials made this structure. NEP89 quenched the two films, and PET-MAD relaxed them, and then, with every mass set to 25 u, melted the middle of the stack at 5000 K, held it at 3200 K for 4.5 ps, cooled it to 1400 K in 9 ps and then to 100 K, and relaxed it. r²SCAN at 500 eV (PAW, Γ point, dipole correction) then relaxed it for up to 12 steps, towards 0.12 eV/Å. Atoms tagged 0 stayed where the potentials put them, and those tagged 2 moved as one body. The undoped stacks' and crystalline oxides' values were calculated beforehand in the DFT code, with the same PAW files. A threshold shift is the vacuum step of a blank, which is the same stack with a layer of HfO₂, less this stack's.", "check_against_measurements": "This method missed its check: for six elements, differences between mean shifts were 0.32 V off, where 0.25 was allowed and predicting no change gives 0.44. That supports a large change's direction, and not its size. The other quantities are unchecked. No measured shift was compared for Li. No measured shift was compared for U.", "limits": "There is no silicon channel, gate metal or fixed charge, and the layer was put at the interface by hand. The potentials have no explicit long-range electrostatics. PET-MAD's energies favour large dipoles more than r²SCAN's do, so it probably exaggerates differences between layers. The slab's free faces can set its gap. The melt's height is fixed by an assumed volume for each oxide, which the added thickness mostly repeats.", "note": "This is one small glass. Its step scatters from glass to glass by 0.6 to 1.2 V, depending on the layer, so only the mean of many is a prediction. A state's shares are as the DFT code divides it among the atoms, and another division would give other shares.", "zero_of_the_shifts": "The blank only adds HfO₂ to HfO₂, which should shift nothing, yet its vacuum step lies 0.26 ± 0.05 V from that of the stack with no layer, for an unknown cause. So the zero of these shifts is unsure by about that much, and those from the blank were mostly more negative than the measured ones.", "threshold_shift_of_all_cells_V": {"mean": -0.603, "standard_error": 0.077, "cells": 122, "mean_from_the_stack_with_no_layer": -0.338}, "r2SCAN": {"vacuum_step_hafnia_less_silica_eV": -1.312, "slab_gap_eV": 1.621, "highest_filled_state_shares": {"Si": 0.0, "O": 0.95, "Hf": 0.05, "U": 0.0, "Li": 0.0}, "lowest_empty_state_shares": {"Si": 0.0, "O": 0.13, "Hf": 0.0, "U": 0.86, "Li": 0.0}, "threshold_shift_V": -0.084, "largest_force_left_eV_per_angstrom": 0.265, "dopants": {"Li": {"effective_coordination_number": 2.98, "oxygen_bond_angstrom": 1.984, "share_of_its_oxygens_on_Si": 0.55, "share_of_its_oxygens_on_Hf": 0.64}, "U": {"effective_coordination_number": 5.19, "oxygen_bond_angstrom": 2.057, "share_of_its_oxygens_on_Si": 0.36, "share_of_its_oxygens_on_Hf": 0.5}}, "Si_O_Si_bridges": 42, "oxygens_on_one_Si": 12, "O_O_bonds": 0}, "structure_from_the_learned_potentials": {"cell_angstrom": [10.5, 10.5, 29.0], "elements": "Si O O Si O O O O O O O O O O Si O O O O Si O Si O Si O O O Si O O Si O Si Si O O O O O Si O O Si Si Si Si Si O O O O O O Si Si O O O Si Si Si Si O O O O O O Si Si O O O O Hf O O Hf Hf O O Hf O O O O O Hf Hf O O Hf Hf O O Hf O O O O O Hf O O O Hf Hf Hf O O Hf O O O Hf O O O O O O O O Hf O Hf Hf Hf Hf O O O O O O O O Hf Hf Hf Hf O O O O O O U Li U O O O O O U O Li O O Li U O O O Li", "tags": "1001111100110100100000001010110110011001000101000001100100111100111110012212212222211111122211212111212122211212122211221122112121112212122211111111111111111111111111", "positions_angstrom": [[5.508, 5.324, 10.069], [6.033, 1.217, 6.4], [3.886, 8.082, 8.716], [3.149, 6.257, 12.029], [2.705, 1.875, 10.125], [10.498, 9.176, 11.864], [10.197, 0.859, 9.558], [6.829, 5.935, 10.719], [4.447, 2.524, 8.126], [1.002, 2.716, 5.363], [5.268, 3.743, 10.516], [9.212, 1.493, 11.804], [8.086, 0.843, 8.085], [1.468, 8.056, 9.857], [3.244, 1.565, 8.656], [6.092, 9.52, 7.932], [2.082, 5.082, 11.695], [9.304, 9.105, 8.134], [6.905, 5.936, 6.128], [1.547, 9.244, 5.966], [5.449, 5.414, 8.378], [9.769, 4.477, 8.595], [0.288, 3.91, 7.495], [2.596, 6.413, 6.09], [6.242, 3.022, 12.826], [10.462, 9.365, 5.687], [8.095, 9.821, 10.226], [6.982, 0.121, 7.102], [2.999, 0.347, 15.26], [3.9, 6.075, 13.491], [2.14, 1.703, 5.978], [9.99, 5.327, 12.196], [4.248, 6.885, 14.88], [4.805, 9.402, 8.903], [7.857, 9.764, 6.034], [9.061, 3.251, 9.449], [2.305, 7.643, 12.216], [8.753, 5.523, 7.905], [1.642, 5.239, 5.492], [5.592, 2.472, 11.465], [5.622, 3.816, 6.227], [9.032, 7.354, 6.071], [8.516, 5.862, 6.341], [6.746, 10.314, 10.982], [4.952, 2.414, 6.576], [2.838, 1.141, 11.588], [9.152, 8.893, 6.499], [4.192, 6.049, 6.07], [2.104, 0.169, 5.426], [2.278, 7.878, 5.384], [9.487, 4.816, 5.48], [4.385, 1.488, 11.954], [8.192, 6.924, 13.435], [5.515, 5.344, 6.743], [2.284, 7.912, 8.467], [5.438, 9.51, 10.411], [2.138, 6.531, 7.644], [2.01, 1.713, 7.614], [8.996, 10.402, 9.033], [1.491, 8.785, 11.342], [0.594, 4.722, 11.2], [9.853, 2.19, 10.451], [3.814, 0.082, 8.494], [1.738, 9.137, 7.57], [0.092, 5.326, 9.74], [0.545, 3.111, 11.018], [4.261, 6.159, 10.842], [6.568, 1.411, 10.692], [7.071, 2.882, 14.2], [0.465, 4.179, 5.905], [3.65, 2.209, 5.628], [7.145, 9.98, 12.512], [7.368, 10.094, 23.571], [2.12, 3.082, 23.588], [7.58, 8.368, 19.475], [2.12, 10.087, 23.576], [4.563, 6.58, 23.637], [2.246, 8.268, 19.504], [5.992, 3.083, 22.097], [9.807, 3.086, 23.634], [7.367, 3.09, 23.564], [0.747, 10.088, 22.104], [9.809, 6.59, 23.628], [5.938, 9.896, 16.061], [6.354, 8.072, 17.765], [1.069, 9.882, 19.904], [5.898, 4.905, 18.005], [0.04, 3.148, 18.151], [7.27, 4.833, 19.486], [2.12, 6.59, 23.587], [4.563, 3.077, 23.632], [0.749, 3.089, 22.113], [1.96, 5.028, 19.534], [6.422, 3.03, 20.023], [10.132, 4.837, 21.819], [7.213, 8.27, 15.832], [2.156, 8.335, 21.625], [3.414, 6.499, 19.5], [6.084, 9.906, 19.844], [7.847, 1.449, 14.308], [7.404, 8.337, 21.62], [9.882, 6.798, 17.49], [10.131, 8.339, 21.813], [6.975, 0.972, 17.886], [2.159, 4.84, 21.632], [8.662, 8.338, 23.202], [3.412, 1.33, 23.21], [7.856, 1.516, 19.492], [0.94, 6.709, 20.038], [7.406, 4.845, 21.615], [10.27, 9.989, 18.391], [4.563, 10.08, 23.635], [3.242, 8.136, 15.136], [9.809, 10.088, 23.627], [8.659, 1.338, 23.198], [7.403, 1.338, 21.613], [0.511, 5.158, 17.999], [6.141, 6.668, 19.951], [10.131, 1.341, 21.814], [4.876, 1.331, 21.813], [8.593, 6.5, 19.109], [8.554, 9.356, 14.768], [4.881, 4.834, 21.822], [3.412, 8.33, 23.21], [3.334, 3.192, 15.302], [4.895, 6.699, 18.201], [8.659, 4.837, 23.202], [5.284, 10.301, 17.952], [5.994, 10.083, 22.102], [0.959, 3.273, 19.898], [0.162, 7.341, 15.527], [8.299, 6.503, 16.217], [2.156, 1.342, 21.625], [4.88, 8.331, 21.819], [7.968, 4.198, 14.27], [7.369, 6.589, 23.581], [0.77, 10.43, 16.71], [0.75, 6.588, 22.11], [5.998, 6.584, 22.107], [3.415, 4.831, 23.215], [1.402, 8.854, 15.657], [8.858, 8.666, 17.654], [4.365, 1.545, 17.623], [3.247, 4.18, 18.203], [4.286, 6.008, 16.268], [6.099, 2.845, 15.538], [0.002, 4.699, 15.181], [1.548, 1.528, 14.959], [4.485, 9.726, 14.84], [9.151, 10.494, 13.245], [1.021, 8.142, 17.826], [1.263, 2.494, 16.818], [5.76, 7.493, 14.674], [2.512, 10.062, 11.315], [10.361, 2.053, 14.466], [4.47, 3.452, 16.794], [8.601, 3.536, 18.776], [7.014, 1.028, 15.995], [3.844, 8.762, 18.321], [1.954, 1.628, 12.819], [6.465, 6.694, 12.468], [9.369, 5.77, 14.288], [8.7, 10.024, 19.819], [9.678, 1.37, 18.468], [0.597, 10.015, 14.211], [8.645, 6.119, 10.922]]}, "structure_after_r2SCAN": {"cell_angstrom": [10.5, 10.5, 29.0], "elements": "Si O O Si O O O O O O O O O O Si O O O O Si O Si O Si O O O Si O O Si O Si Si O O O O O Si O O Si Si Si Si Si O O O O O O Si Si O O O Si Si Si Si O O O O O O Si Si O O O O Hf O O Hf Hf O O Hf O O O O O Hf Hf O O Hf Hf O O Hf O O O O O Hf O O O Hf Hf Hf O O Hf O O O Hf O O O O O O O O Hf O Hf Hf Hf Hf O O O O O O O O Hf Hf Hf Hf O O O O O O U Li U O O O O O U O Li O O Li U O O O Li", "tags": "1001111100110100100000001010110110011001000101000001100100111100111110012212212222211111122211212111212122211212122211221122112121112212122211111111111111111111111111", "positions_angstrom": [[5.505, 5.287, 10.047], [6.033, 1.217, 6.4], [3.886, 8.082, 8.716], [3.159, 6.213, 11.951], [2.668, 1.873, 10.115], [10.526, 9.203, 11.788], [10.206, 0.881, 9.532], [6.845, 5.801, 10.752], [4.447, 2.524, 8.126], [1.002, 2.716, 5.363], [5.195, 3.7, 10.432], [9.118, 1.508, 11.716], [8.086, 0.843, 8.085], [1.47, 8.026, 9.854], [3.244, 1.565, 8.656], [6.092, 9.52, 7.932], [2.073, 5.061, 11.612], [9.304, 9.105, 8.134], [6.905, 5.936, 6.128], [1.547, 9.244, 5.966], [5.449, 5.414, 8.378], [9.769, 4.477, 8.595], [0.288, 3.91, 7.495], [2.596, 6.413, 6.09], [6.151, 3.159, 12.736], [10.462, 9.365, 5.687], [8.099, 9.806, 10.203], [6.982, 0.121, 7.102], [3.048, 0.04, 15.066], [3.884, 5.885, 13.393], [2.14, 1.703, 5.978], [9.987, 5.521, 12.066], [4.328, 6.659, 14.756], [4.805, 9.402, 8.903], [7.857, 9.764, 6.034], [9.034, 3.264, 9.419], [2.34, 7.613, 12.192], [8.753, 5.523, 7.905], [1.642, 5.239, 5.492], [5.569, 2.472, 11.406], [5.622, 3.816, 6.227], [9.032, 7.354, 6.071], [8.516, 5.862, 6.341], [6.771, 10.292, 10.99], [4.952, 2.414, 6.576], [2.857, 1.111, 11.541], [9.152, 8.893, 6.499], [4.192, 6.049, 6.07], [2.104, 0.169, 5.426], [2.278, 7.878, 5.384], [9.487, 4.816, 5.48], [4.388, 1.469, 11.921], [8.337, 7.193, 13.67], [5.515, 5.344, 6.743], [2.284, 7.912, 8.467], [5.447, 9.513, 10.414], [2.138, 6.531, 7.644], [2.01, 1.713, 7.614], [9.004, 10.406, 9.025], [1.515, 8.764, 11.322], [0.573, 4.765, 11.145], [9.82, 2.208, 10.416], [3.814, 0.082, 8.494], [1.738, 9.137, 7.57], [0.104, 5.349, 9.682], [0.467, 3.149, 11.052], [4.253, 6.145, 10.762], [6.572, 1.395, 10.708], [7.1, 3.006, 14.024], [0.465, 4.179, 5.905], [3.65, 2.209, 5.628], [7.22, 9.947, 12.515], [7.529, 9.997, 23.329], [2.281, 2.986, 23.347], [7.778, 8.26, 19.242], [2.282, 9.99, 23.334], [4.725, 6.482, 23.396], [2.444, 8.158, 19.296], [6.154, 2.986, 21.855], [9.969, 2.989, 23.393], [7.529, 2.993, 23.323], [0.909, 9.991, 21.863], [9.97, 6.493, 23.386], [5.998, 9.638, 15.707], [6.592, 7.972, 17.499], [1.291, 9.792, 19.696], [5.934, 4.798, 17.84], [0.013, 3.108, 17.975], [7.39, 4.729, 19.248], [2.281, 6.493, 23.345], [4.725, 2.98, 23.39], [0.911, 2.992, 21.872], [2.101, 4.895, 19.306], [6.592, 2.902, 19.769], [10.294, 4.74, 21.577], [7.382, 8.083, 15.495], [2.318, 8.238, 21.383], [3.556, 6.345, 19.206], [6.333, 9.952, 19.553], [7.755, 1.545, 14.122], [7.566, 8.24, 21.378], [10.11, 6.726, 17.415], [10.292, 8.242, 21.571], [7.191, 0.761, 17.49], [2.32, 4.743, 21.39], [8.824, 8.241, 22.96], [3.573, 1.233, 22.968], [7.872, 1.255, 19.235], [1.086, 6.619, 19.765], [7.567, 4.748, 21.374], [10.454, 9.954, 18.254], [4.724, 9.983, 23.393], [3.42, 7.97, 15.0], [9.97, 9.991, 23.386], [8.82, 1.241, 22.957], [7.564, 1.241, 21.371], [0.704, 5.038, 17.751], [6.281, 6.602, 19.7], [10.293, 1.244, 21.573], [5.038, 1.234, 21.572], [8.758, 6.383, 18.974], [8.592, 9.62, 14.88], [5.043, 4.737, 21.58], [3.573, 8.232, 22.969], [3.375, 2.899, 15.26], [5.068, 6.677, 17.979], [8.821, 4.74, 22.96], [5.468, 10.173, 17.587], [6.155, 9.986, 21.86], [1.005, 3.204, 19.686], [0.397, 7.199, 15.401], [8.55, 6.358, 16.14], [2.317, 1.245, 21.383], [5.041, 8.234, 21.578], [7.989, 4.35, 13.987], [7.531, 6.492, 23.339], [0.967, 10.419, 16.581], [0.912, 6.491, 21.868], [6.16, 6.487, 21.866], [3.576, 4.734, 22.973], [1.627, 8.765, 15.551], [9.128, 8.552, 17.571], [4.526, 1.386, 17.37], [3.285, 3.816, 18.058], [4.281, 5.797, 16.157], [6.162, 3.126, 15.393], [0.218, 4.53, 14.681], [1.622, 1.368, 14.852], [4.56, 9.56, 14.512], [9.228, 10.558, 13.205], [1.265, 8.097, 17.615], [0.984, 2.504, 16.387], [5.888, 7.091, 14.544], [2.549, 10.034, 11.3], [10.242, 1.627, 14.155], [4.602, 3.374, 16.669], [8.613, 3.524, 18.286], [7.401, 0.559, 15.62], [4.07, 8.641, 18.135], [1.97, 1.626, 12.771], [6.657, 6.028, 12.727], [9.558, 5.801, 14.184], [8.889, 9.904, 19.672], [9.78, 1.305, 18.416], [0.702, 9.844, 14.123], [8.634, 6.254, 10.624]]}, "run_times": ["melt and quench of 2 cells with the learned potential PET-MAD, 64 runs (166 atoms): 2,204 to 5,526 s each on 4 vCPUs (AMD EPYC, Intel Xeon).", "r²SCAN relaxation, 127 runs (166 atoms): 460 to 5,782 s each on 16 vCPUs (AMD EPYC, Intel Xeon).", "HSE06 single point, 4 runs (166 atoms): 668 to 1,312 s each on 16 vCPUs (AMD EPYC, Intel Xeon)."]}